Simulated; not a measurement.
{"formula": "Ba2CdZnO2Te2", "space_group": "P3m1", "property": "relaxed structure and formation energy", "method": {"name": "r²SCAN+rVV10", "program": "dft"}, "notes": ["A learned potential took the relaxation's first steps, and DFT finished it. No distortion of lower symmetry was looked for, except any that an order of spins or orbitals brings, so the crystal may be unstable against one.", "The values with spin–orbit coupling rest on a further run, with no atom moved. All the others leave it out.", "The hull is built from a list of measured and predicted phases of these elements, in the same method. Most of those were relaxed by a learned potential and then loosely by DFT, which in a few left the potential's cell as it was.", "A label such as Ba1 counts that element's sites, in the structure's order.", "Our list of phases has no other structure of this formula, so none was compared.", "The gap of an oxide of Zn, Cd, In or tetravalent Sn in r²SCAN+rVV10 is often half the real one.", "With spin–orbit coupling a gap in r²SCAN+rVV10 is usually too narrow, so it needn't be nearer the real one than the gap without."], "structure": {"cell": {"a": 4.364, "c": 12.924}, "sites": [["Ba", "1a", 0, 0, 0], ["Ba", "1b", "1/3", "2/3", 0.4855], ["Cd", "1c", "2/3", "1/3", 0.6978], ["Zn", "1c", "2/3", "1/3", 0.1976], ["O", "1c", "2/3", "1/3", 0.0516], ["O", "1c", "2/3", "1/3", 0.5338], ["Te", "1a", 0, 0, 0.2763], ["Te", "1b", "1/3", "2/3", 0.792]], "relaxed_in": "r²SCAN+rVV10", "before_relaxation": {"source": "a calculated one from the Open Quantum Materials Database", "space_group": "P3m1", "cell": {"a": 4.406, "c": 13.028}, "sites": [["Ba", "1a", 0, 0, 0], ["Ba", "1b", "1/3", "2/3", 0.4858], ["Cd", "1c", "2/3", "1/3", 0.7008], ["Zn", "1c", "2/3", "1/3", 0.1979], ["O", "1c", "2/3", "1/3", 0.0503], ["O", "1c", "2/3", "1/3", 0.5351], ["Te", "1a", 0, 0, 0.2765], ["Te", "1b", "1/3", "2/3", 0.7938]]}}, "values": {"formation_energy_eV_per_atom": -1.802, "energy_above_hull_meV_per_atom": 21, "cohesive_energy_eV_per_atom": 4.07, "band_gap_eV": 2.22, "gap_is_direct": true, "least_direct_gap_eV": 2.22, "density_g_per_cm3": 5.76, "volume_Å3_per_atom": 26.65, "magnetic_order": "none", "formation_energy_with_spin_orbit_eV_per_atom": -1.798, "band_gap_with_spin_orbit_eV": 1.96, "least_direct_gap_with_spin_orbit_eV": 1.96, "dimensions_of_bonding": 3, "is_polar": true, "nearest_neighbours_Å": {"Zn–O": 1.89, "Cd–O": 2.12, "Ba–O": 2.6, "Zn–Te": 2.72, "Cd–Te": 2.8}, "neighbours": {"Ba1": "3 O at 2.61 Å, 4 Te (1 at 3.57 and 3 at 3.68 Å) and 3 Zn at 3.59 Å", "Ba2": "3 O at 2.60 Å and 3 Te at 3.70 Å [1 more Te at 3.96 Å]", "Cd": "1 O at 2.12 Å and 3 Te at 2.80 Å [CdOTe₃ tetrahedron, angles 102 to 116°]", "Zn": "1 O at 1.89 Å and 3 Te at 2.72 Å [ZnOTe₃ tetrahedron]", "O1": "1 Zn at 1.89 Å and 3 Ba at 2.61 Å", "O2": "1 Cd at 2.12 Å and 3 Ba at 2.60 Å", "Te1": "3 Zn at 2.72 Å and 4 Ba (1 at 3.57 and 3 at 3.70 Å)", "Te2": "3 Cd at 2.80 Å and 3 Ba at 3.68 Å"}, "shortest_distances_of_other_pairs_Å": {"Ba–Cd": 3.73}, "lowest_mixture_of_other_formulas": [{"formula": "BaCdOTe", "space_group": "P6_3mc", "share_of_atoms": 0.5, "formation_energy_eV_per_atom": -1.756, "structure_is_from": "Alexandria"}, {"formula": "BaTe", "space_group": "Fm-3m", "share_of_atoms": 0.25, "formation_energy_eV_per_atom": -2.114, "structure_is_from": "the Materials Project"}, {"formula": "ZnO", "space_group": "P6_3mc", "share_of_atoms": 0.25, "formation_energy_eV_per_atom": -1.665, "structure_is_from": "the Materials Project"}], "energy_above_that_mixture_meV_per_atom": 21}, "notes_on_the_results": {"notes": ["Through its 3 O and 4 Te, Ba1 shares edges with 6 Ba, 3 Cd and 3 Zn, and corners with 3 Ba and 3 Cd. Through its 3 O and 3 Te, Ba2 shares edges with 6 Ba and 3 Zn, and corners with 3 Ba (Ba–Te–Ba 137°), 3 Cd and 3 Zn. Through its 1 O and 3 Te, Cd shares edges with 3 Ba, and corners with 6 Ba and 6 Cd (Cd–Te–Cd 102°). Through its 1 O and 3 Te, Zn shares edges with 6 Ba, and corners with 3 Ba and 6 Zn (Zn–Te–Zn 107°).", "The formation energy is relative to bcc Ba, hcp Cd, hcp Zn, O₂ molecules and trigonal Te.", "No moments survive from a start with parallel spins.", "The band gap is direct, at Γ."], "on_the_method": {"known_error": "On compounds with a large volume per atom in our tests, it missed measured formation enthalpies by 0.06 eV per atom and volumes by 1.7% on average. Its competing phases and elements may have used any of our builds. Put on one zero, their energies agreed within 0.13 meV per atom in nine of ten, but about one magnetic run in fifty ended in another state."}}, "run_times": {"relaxation_and_ground_state": ["The learned potential PET-MAD, first guess at the structure, which DFT may not use (8 atoms): 11 s on 4 vCPUs (Intel Xeon).", "r²SCAN+rVV10 single point, 3 runs (8 atoms): from 9 s (36 k-points) to 19 s (225 k-points) on 4 vCPUs (Intel Xeon), summing to 47 s.", "r²SCAN+rVV10 relaxation (8 atoms, 54 k-points, 6 steps): 20 s on 4 vCPUs (AMD EPYC).", "r²SCAN+rVV10 single point with band energies, 2 runs (8 atoms, 54 k-points): 15 s (bands at 4 k-points) and 30 s (bands at 57 k-points) on 4 vCPUs.", "r²SCAN+rVV10+SOC single point with band energies (8 atoms, 36 k-points, bands at 7 k-points): 24 s on 4 vCPUs (Intel Xeon).", "r²SCAN+rVV10+SOC single point with band energies (8 atoms, 36 k-points, with a search for the band edges over many further k-points): 27 s on 16 vCPUs (Intel Xeon).", "Together these used 17 vCPU-minutes."]}}